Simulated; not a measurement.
{"material": "amorphous Ga₀.₆Ge₀.₄O₁.₂₄N₀.₃₁ on GaN", "family": "amorphous insulators on GaN and silicon carbide", "design": {"channel": "GaN", "host": "Ga", "guest": "Ge", "share": 0.4, "nitrogen": 0.2}, "what": "one periodic stack of amorphous Ga₀.₆Ge₀.₄O₁.₂₄N₀.₃₁ and GaN(0001), with two interfaces", "formula": "Ga150Ge20H18N136O70", "method": "Quenched from the melt with the learned potential PET-MAD, and partly relaxed in r²SCAN with the channel's inner planes held. The barriers use this stack's line-up, HSE06 edges for the channel, and dielectric-dependent PBE0 edges for the vibrating glass. The channel is two mirrored halves, whose backs are capped with hydrogen and face each other across a gap.", "check_against_measurements": {"summary": "Barriers for holes were compared with 18 photoemission values from three groups, mostly of simple oxides on GaN. A change of insulator within one group's values was 0.63 eV off, against 1.03 eV for predicting no change, but among the metal oxides alone it was hardly better than predicting no change. Barriers for electrons failed the same check (1.6 eV off, no better than no change), and oxynitrides, the interface's own dipole and the other properties are unchecked.", "properties": {"barrier for holes": {"bar": "missed, with an error in a change of 0.63 eV, where 0.5 was allowed and predicting no change gives 1.03", "least_change_taken_as_resolved": "0.65 eV"}}, "failed": {"barrier for electrons": "an error in a change of 1.63 eV, against a bar of 0.50 and 1.60 for predicting no change"}}, "known_limit": "Against 12 measured cases on GaN and SiC, ten of this method's conduction edges were within about 0.8 eV, as often high as low. MgO's was about 3 eV too low, and that of an oxide of Al and Ti 1.5 eV too high. So a change in the barrier for electrons between insulators was no better than predicting none.", "caveats": ["By our own rule, a cell is partly crystallised if its cations' strongest Bragg peak is over half a perfect crystal's. Glassy ones have 0.15 to 0.4 of it, and some lie between.", "The hybrid's gaps of these glasses can miss those of real films by about 2 eV either way. Silica's is 9.9 eV against a measured 8.9 (Afanas'ev and Stesmans, 2000), and MgO's barriers on GaN are 2.3 eV for holes and 0.1 for electrons, against a measured 1.2 and 2.8 (Supardan and colleagues, 2019)."], "against_photoemission": "This very pair wasn't compared. In the check's Ga₂O₃ on GaN, the insulator's conduction edge over the channel's valence edge is 0.38 eV below one group's measured value, and the barrier for holes is within 0.1 eV of one group's measured value. Nitrogen moves the valence edge, and this design may miss by another amount.", "quench_ps": 13.8, "partly_crystallised": false, "strongest_bragg_peak_of_the_cations": 0.27, "barriers_ev": {"electrons": 0.084, "holes": 1.017}, "r2scan_gap_at_one_k_point_ev": 1.237, "largest_force_left_ev_angstrom": 0.081, "structure_from_learned_potential": {"lattice_angstrom": [[9.567, 5.524, 0.0], [-9.567, 5.524, 0.0], [0.0, 0.0, 48.383]], "sites_fractional": [["Ga", 0.0015, 0.5049, 0.5772], ["Ga", 0.1716, 0.8341, 0.5765], ["Ga", 0.0075, 0.0033, 0.5807], ["Ga", 0.1734, 0.3297, 0.5803], ["Ga", 0.3348, 0.6663, 0.5788], ["Ga", 0.3383, 0.1603, 0.5834], ["Ga", 0.4952, 0.499, 0.5802], ["Ga", 0.6751, 0.841, 0.5803], ["Ga", 0.5085, 0.0044, 0.5813], ["Ga", 0.6675, 0.3374, 0.579], ["Ga", 0.8346, 0.6668, 0.5783], ["Ga", 0.8394, 0.1727, 0.5795], ["N", 0.1708, 0.667, 0.5645], ["N", 0.3418, 0.0016, 0.566], ["N", 0.1745, 0.1655, 0.5667], ["N", 0.3329, 0.4993, 0.566], ["N", 0.5056, 0.8354, 0.5681], ["N", 0.4966, 0.3331, 0.5676], ["N", 0.6654, 0.669, 0.5673], ["N", 0.8389, 0.0044, 0.567], ["N", 0.6711, 0.1694, 0.5662], ["N", 0.8333, 0.5016, 0.5647], ["N", 0.0019, 0.8339, 0.5666], ["N", 0.008, 0.3372, 0.5675], ["Ga", 0.1674, 0.6666, 0.5251], ["Ga", 0.3356, 0.0019, 0.5262], ["Ga", 0.1685, 0.1664, 0.5268], ["Ga", 0.3331, 0.4995, 0.5261], ["Ga", 0.5009, 0.8343, 0.5268], ["Ga", 0.4985, 0.3326, 0.527], ["Ga", 0.6658, 0.6668, 0.5265], ["Ga", 0.8342, 0.0005, 0.5265], ["Ga", 0.6668, 0.1666, 0.5263], ["Ga", 0.8327, 0.4998, 0.5253], ["Ga", 1.0, 0.8337, 0.5261], ["Ga", 0.0015, 0.3335, 0.5265], ["N", 0.0, 0.5, 0.513], ["N", 0.1667, 0.8333, 0.513], ["N", 0.0, 0.0, 0.513], ["N", 0.1667, 0.3333, 0.513], ["N", 0.3333, 0.6667, 0.513], ["N", 0.3333, 0.1667, 0.513], ["N", 0.5, 0.5, 0.513], ["N", 0.6667, 0.8333, 0.513], ["N", 0.5, 0.0, 0.513], ["N", 0.6667, 0.3333, 0.513], ["N", 0.8333, 0.6667, 0.513], ["N", 0.8333, 0.1667, 0.513], ["Ga", 0.0, 0.5, 0.4725], ["Ga", 0.1667, 0.8333, 0.4725], ["Ga", 0.0, 0.0, 0.4725], ["Ga", 0.1667, 0.3333, 0.4725], ["Ga", 0.3333, 0.6667, 0.4725], ["Ga", 0.3333, 0.1667, 0.4725], ["Ga", 0.5, 0.5, 0.4725], ["Ga", 0.6667, 0.8333, 0.4725], ["Ga", 0.5, 0.0, 0.4725], ["Ga", 0.6667, 0.3333, 0.4725], ["Ga", 0.8333, 0.6667, 0.4725], ["Ga", 0.8333, 0.1667, 0.4725], ["N", 0.1667, 0.6667, 0.4593], ["N", 0.3333, 1.0, 0.4593], ["N", 0.1667, 0.1667, 0.4593], ["N", 0.3333, 0.5, 0.4593], ["N", 0.5, 0.8333, 0.4593], ["N", 0.5, 0.3333, 0.4593], ["N", 0.6667, 0.6667, 0.4593], ["N", 0.8333, 1.0, 0.4593], ["N", 0.6667, 0.1667, 0.4593], ["N", 0.8333, 0.5, 0.4593], ["N", 0.0, 0.8333, 0.4593], ["N", 1.0, 0.3333, 0.4593], ["Ga", 0.1667, 0.6667, 0.4189], ["Ga", 0.3333, 1.0, 0.4189], ["Ga", 0.1667, 0.1667, 0.4189], ["Ga", 0.3333, 0.5, 0.4189], ["Ga", 0.5, 0.8333, 0.4189], ["Ga", 0.5, 0.3333, 0.4189], ["Ga", 0.6667, 0.6667, 0.4189], ["Ga", 0.8333, 1.0, 0.4189], ["Ga", 0.6667, 0.1667, 0.4189], ["Ga", 0.8333, 0.5, 0.4189], ["Ga", 0.0, 0.8333, 0.4189], ["Ga", 1.0, 0.3333, 0.4189], ["N", 0.0, 0.5, 0.4056], ["N", 0.1667, 0.8333, 0.4056], ["N", 0.0, 0.0, 0.4056], ["N", 0.1667, 0.3333, 0.4056], ["N", 0.3333, 0.6667, 0.4056], ["N", 0.3333, 0.1667, 0.4056], ["N", 0.5, 0.5, 0.4056], ["N", 0.6667, 0.8333, 0.4056], ["N", 0.5, 0.0, 0.4056], ["N", 0.6667, 0.3333, 0.4056], ["N", 0.8333, 0.6667, 0.4056], ["N", 0.8333, 0.1667, 0.4056], ["Ga", 0.0, 0.5, 0.3652], ["Ga", 0.1667, 0.8333, 0.3652], ["Ga", 0.0, 0.0, 0.3652], ["Ga", 0.1667, 0.3333, 0.3652], ["Ga", 0.3333, 0.6667, 0.3652], ["Ga", 0.3333, 0.1667, 0.3652], ["Ga", 0.5, 0.5, 0.3652], ["Ga", 0.6667, 0.8333, 0.3652], ["Ga", 0.5, 0.0, 0.3652], ["Ga", 0.6667, 0.3333, 0.3652], ["Ga", 0.8333, 0.6667, 0.3652], ["Ga", 0.8333, 0.1667, 0.3652], ["N", 0.1667, 0.6667, 0.352], ["N", 0.3333, 1.0, 0.352], ["N", 0.1667, 0.1667, 0.352], ["N", 0.3333, 0.5, 0.352], ["N", 0.5, 0.8333, 0.352], ["N", 0.5, 0.3333, 0.352], ["N", 0.6667, 0.6667, 0.352], ["N", 0.8333, 1.0, 0.352], ["N", 0.6667, 0.1667, 0.352], ["N", 0.8333, 0.5, 0.352], ["N", 0.0, 0.8333, 0.352], ["N", 1.0, 0.3333, 0.352], ["H", 0.3333, 1.0, 0.3309], ["H", 0.1667, 0.1667, 0.3309], ["H", 0.3333, 0.5, 0.3309], ["H", 0.5, 0.8333, 0.3309], ["H", 0.6667, 0.6667, 0.3309], ["H", 0.6667, 0.1667, 0.3309], ["H", 0.8333, 0.5, 0.3309], ["H", 0.0, 0.8333, 0.3309], ["H", 1.0, 0.3333, 0.3309], ["Ga", 0.9978, 0.4969, 0.0021], ["Ga", 0.1668, 0.8318, 0.0], ["Ga", 0.9958, 0.9954, 0.999], ["Ga", 0.1649, 0.3324, 0.0022], ["Ga", 0.3327, 0.6618, 0.0012], ["Ga", 0.3344, 0.1633, 0.998], ["Ga", 0.4952, 0.4947, 0.0002], ["Ga", 0.664, 0.832, 0.9981], ["Ga", 0.495, 0.9948, 0.0003], ["Ga", 0.6636, 0.3316, 0.0005], ["Ga", 0.8328, 0.6659, 0.0023], ["Ga", 0.8315, 0.1622, 0.001], ["N", 0.1654, 0.6638, 0.0129], ["N", 0.3314, 0.9974, 0.0139], ["N", 0.1654, 0.1634, 0.0116], ["N", 0.3309, 0.4969, 0.0149], ["N", 0.4975, 0.8307, 0.0136], ["N", 0.4969, 0.3289, 0.0134], ["N", 0.6643, 0.6639, 0.0124], ["N", 0.8312, 0.9955, 0.0133], ["N", 0.6629, 0.1629, 0.0124], ["N", 0.8322, 0.4984, 0.0142], ["N", 0.9998, 0.8316, 0.0139], ["N", 0.9975, 0.3313, 0.0146], ["Ga", 0.167, 0.6669, 0.0536], ["Ga", 0.3334, 0.0001, 0.0536], ["Ga", 0.1669, 0.1655, 0.0529], ["Ga", 0.3334, 0.4999, 0.0544], ["Ga", 0.5003, 0.8334, 0.0536], ["Ga", 0.4991, 0.3324, 0.0534], ["Ga", 0.6658, 0.6667, 0.0532], ["Ga", 0.833, 0.9988, 0.0533], ["Ga", 0.6659, 0.166, 0.0533], ["Ga", 0.833, 0.4997, 0.0542], ["Ga", 0.0006, 0.8337, 0.0538], ["Ga", 0.9997, 0.333, 0.0544], ["N", 0.0, 0.5, 0.0669], ["N", 0.1667, 0.8333, 0.0669], ["N", 0.0, 0.0, 0.0669], ["N", 0.1667, 0.3333, 0.0669], ["N", 0.3333, 0.6667, 0.0669], ["N", 0.3333, 0.1667, 0.0669], ["N", 0.5, 0.5, 0.0669], ["N", 0.6667, 0.8333, 0.0669], ["N", 0.5, 0.0, 0.0669], ["N", 0.6667, 0.3333, 0.0669], ["N", 0.8333, 0.6667, 0.0669], ["N", 0.8333, 0.1667, 0.0669], ["Ga", 0.0, 0.5, 0.1074], ["Ga", 0.1667, 0.8333, 0.1074], ["Ga", 0.0, 0.0, 0.1074], ["Ga", 0.1667, 0.3333, 0.1074], ["Ga", 0.3333, 0.6667, 0.1074], ["Ga", 0.3333, 0.1667, 0.1074], ["Ga", 0.5, 0.5, 0.1074], ["Ga", 0.6667, 0.8333, 0.1074], ["Ga", 0.5, 0.0, 0.1074], ["Ga", 0.6667, 0.3333, 0.1074], ["Ga", 0.8333, 0.6667, 0.1074], ["Ga", 0.8333, 0.1667, 0.1074], ["N", 0.1667, 0.6667, 0.1206], ["N", 0.3333, 1.0, 0.1206], ["N", 0.1667, 0.1667, 0.1206], ["N", 0.3333, 0.5, 0.1206], ["N", 0.5, 0.8333, 0.1206], ["N", 0.5, 0.3333, 0.1206], ["N", 0.6667, 0.6667, 0.1206], ["N", 0.8333, 1.0, 0.1206], ["N", 0.6667, 0.1667, 0.1206], ["N", 0.8333, 0.5, 0.1206], ["N", 0.0, 0.8333, 0.1206], ["N", 1.0, 0.3333, 0.1206], ["Ga", 0.1667, 0.6667, 0.161], ["Ga", 0.3333, 1.0, 0.161], ["Ga", 0.1667, 0.1667, 0.161], ["Ga", 0.3333, 0.5, 0.161], ["Ga", 0.5, 0.8333, 0.161], ["Ga", 0.5, 0.3333, 0.161], ["Ga", 0.6667, 0.6667, 0.161], ["Ga", 0.8333, 1.0, 0.161], ["Ga", 0.6667, 0.1667, 0.161], ["Ga", 0.8333, 0.5, 0.161], ["Ga", 0.0, 0.8333, 0.161], ["Ga", 1.0, 0.3333, 0.161], ["N", 0.0, 0.5, 0.1743], ["N", 0.1667, 0.8333, 0.1743], ["N", 0.0, 0.0, 0.1743], ["N", 0.1667, 0.3333, 0.1743], ["N", 0.3333, 0.6667, 0.1743], ["N", 0.3333, 0.1667, 0.1743], ["N", 0.5, 0.5, 0.1743], ["N", 0.6667, 0.8333, 0.1743], ["N", 0.5, 0.0, 0.1743], ["N", 0.6667, 0.3333, 0.1743], ["N", 0.8333, 0.6667, 0.1743], ["N", 0.8333, 0.1667, 0.1743], ["Ga", 0.0, 0.5, 0.2147], ["Ga", 0.1667, 0.8333, 0.2147], ["Ga", 0.0, 0.0, 0.2147], ["Ga", 0.1667, 0.3333, 0.2147], ["Ga", 0.3333, 0.6667, 0.2147], ["Ga", 0.3333, 0.1667, 0.2147], ["Ga", 0.5, 0.5, 0.2147], ["Ga", 0.6667, 0.8333, 0.2147], ["Ga", 0.5, 0.0, 0.2147], ["Ga", 0.6667, 0.3333, 0.2147], ["Ga", 0.8333, 0.6667, 0.2147], ["Ga", 0.8333, 0.1667, 0.2147], ["N", 0.1667, 0.6667, 0.2279], ["N", 0.3333, 1.0, 0.2279], ["N", 0.1667, 0.1667, 0.2279], ["N", 0.3333, 0.5, 0.2279], ["N", 0.5, 0.8333, 0.2279], ["N", 0.5, 0.3333, 0.2279], ["N", 0.6667, 0.6667, 0.2279], ["N", 0.8333, 1.0, 0.2279], ["N", 0.6667, 0.1667, 0.2279], ["N", 0.8333, 0.5, 0.2279], ["N", 0.0, 0.8333, 0.2279], ["N", 1.0, 0.3333, 0.2279], ["H", 0.3333, 1.0, 0.249], ["H", 0.1667, 0.1667, 0.249], ["H", 0.3333, 0.5, 0.249], ["H", 0.5, 0.8333, 0.249], ["H", 0.6667, 0.6667, 0.249], ["H", 0.6667, 0.1667, 0.249], ["H", 0.8333, 0.5, 0.249], ["H", 0.0, 0.8333, 0.249], ["H", 1.0, 0.3333, 0.249], ["Ge", 0.7285, 0.6339, 0.8383], ["Ga", 0.465, 0.6003, 0.8132], ["N", 0.6713, 0.4539, 0.7681], ["Ge", 0.3433, 0.9706, 0.6325], ["O", 0.6106, 0.9525, 0.811], ["O", 0.8321, 0.1862, 0.618], ["Ga", 0.1596, 0.5012, 0.6914], ["Ga", 0.7987, 0.2685, 0.7003], ["O", 0.1606, 0.0161, 0.8608], ["O", 0.4521, 0.4622, 0.9639], ["O", 0.8738, 0.6999, 0.7129], ["O", 0.3118, 0.6442, 0.6167], ["O", 0.9196, 0.1162, 0.6628], ["Ge", 0.842, 0.625, 0.7779], ["Ga", 0.1675, 0.4245, 0.8941], ["O", 0.9765, 0.9588, 0.9615], ["Ga", 0.6537, 0.6593, 0.6306], ["Ge", 0.0102, 0.8341, 0.9483], ["O", 0.4578, 0.9585, 0.9616], ["O", 0.826, 0.5135, 0.914], ["O", 0.2741, 0.4697, 0.8017], ["Ga", 0.9777, 0.2639, 0.8454], ["Ga", 0.299, 0.4928, 0.6374], ["O", 0.506, 0.6615, 0.7775], ["N", 0.1647, 0.8375, 0.9607], ["O", 0.91, 0.6043, 0.6637], ["N", 0.8771, 0.6825, 0.8138], ["O", 0.5165, 0.2276, 0.8627], ["O", 0.8599, 0.1757, 0.964], ["O", 0.5579, 0.4949, 0.8215], ["O", 0.601, 0.8388, 0.7408], ["N", 0.1282, 0.4242, 0.8578], ["O", 0.2049, 0.8264, 0.6135], ["N", 0.0215, 0.0257, 0.6188], ["Ga", 0.4902, 0.8146, 0.9461], ["O", 0.8601, 0.9437, 0.8249], ["Ga", 0.8275, 0.5004, 0.6323], ["O", 0.2044, 0.2005, 0.6742], ["O", 0.5787, 0.5773, 0.723], ["O", 0.3477, 0.1404, 0.9608], ["Ga", 0.054, 0.1807, 0.6956], ["O", 0.1241, 0.128, 0.7241], ["Ga", 0.8879, 0.6555, 0.8895], ["O", 0.977, 0.629, 0.7597], ["Ge", 0.7287, 0.321, 0.7584], ["O", 0.6457, 0.8345, 0.9614], ["O", 0.811, 0.7674, 0.7687], ["Ge", 0.3337, 0.4905, 0.946], ["Ga", 0.9179, 0.9495, 0.7867], ["O", 0.68, 0.3172, 0.8148], ["O", 0.5689, 0.1705, 0.7624], ["O", 0.8907, 0.8723, 0.6687], ["O", 0.7124, 0.8474, 0.6219], ["N", 0.3339, 0.49, 0.9104], ["Ga", 0.4081, 0.7445, 0.7545], ["O", 0.3184, 0.9808, 0.9094], ["O", 0.0638, 0.5769, 0.8158], ["Ga", 0.1634, 0.6567, 0.6335], ["Ga", 0.4201, 0.8737, 0.8157], ["Ga", 0.5914, 0.414, 0.7273], ["O", 0.3741, 0.8606, 0.778], ["O", 0.995, 0.554, 0.6134], ["Ga", 0.3604, 0.1063, 0.8415], ["N", 0.4066, 0.8774, 0.7225], ["N", 0.9921, 0.3227, 0.912], ["Ge", 0.9894, 0.3204, 0.948], ["Ga", 0.5467, 0.3498, 0.7992], ["O", 0.212, 0.3228, 0.6184], ["Ga", 0.2504, 0.1441, 0.7754], ["Ga", 0.9712, 0.9719, 0.8572], ["Ge", 0.2615, 0.4281, 0.7657], ["O", 0.6779, 0.3649, 0.9632], ["O", 0.9931, 0.2214, 0.8109], ["Ga", 0.1907, 0.1554, 0.6369], ["O", 0.3522, 0.9385, 0.8426], ["Ge", 0.8774, 0.9671, 0.6404], ["O", 0.6686, 0.9493, 0.8682], ["Ga", 0.5251, 0.6305, 0.6902], ["Ge", 0.3227, 0.9854, 0.9462], ["Ge", 0.8441, 0.7034, 0.6781], ["Ge", 0.5836, 0.9208, 0.7104], ["Ga", 0.9456, 0.5861, 0.7226], ["O", 0.3522, 0.3341, 0.7651], ["N", 0.6759, 0.3433, 0.6173], ["O", 0.947, 0.1169, 0.8705], ["N", 0.1166, 0.4744, 0.652], ["Ge", 0.6894, 0.3187, 0.8506], ["N", 0.0003, 0.3185, 0.697], ["O", 0.8079, 0.2582, 0.8594], ["O", 0.1572, 0.367, 0.9638], ["N", 0.5235, 0.0189, 0.6218], ["Ge", 0.9672, 0.6186, 0.8369], ["O", 0.3443, 0.6475, 0.9627], ["Ga", 0.5478, 0.9544, 0.8932], ["O", 0.4472, 0.2746, 0.7089], ["O", 0.4328, 0.8021, 0.911], ["Ge", 0.2733, 0.1315, 0.7099], ["O", 0.2961, 0.5636, 0.7417], ["O", 0.658, 0.6144, 0.6679], ["O", 0.6708, 0.1099, 0.9103], ["O", 0.7999, 0.6457, 0.6163], ["O", 0.0903, 0.3097, 0.7569], ["O", 0.4818, 0.5329, 0.6188], ["O", 0.5897, 0.8174, 0.6842], ["O", 0.6218, 0.7178, 0.8371], ["Ge", 0.6751, 0.1922, 0.6311], ["O", 0.3762, 0.6971, 0.8287], ["Ge", 0.9521, 0.2993, 0.6554], ["Ga", 0.172, 0.8926, 0.8857], ["O", 0.8656, 0.322, 0.7748], ["Ga", 0.26, 0.8327, 0.6965], ["N", 0.771, 0.396, 0.7224], ["O", 0.2929, 0.0617, 0.746], ["O", 0.0087, 0.8219, 0.9115], ["O", 0.2396, 0.9839, 0.691], ["O", 0.3456, 0.5343, 0.6774], ["Ga", 0.8365, 0.1804, 0.8937], ["Ga", 0.4215, 0.0062, 0.7511], ["Ga", 0.6441, 0.7076, 0.7515], ["O", 0.8532, 0.0445, 0.767], ["O", 0.3766, 0.1885, 0.807], ["O", 0.0978, 0.0132, 0.7923], ["N", 0.7808, 0.2823, 0.6621], ["O", 0.06, 0.7123, 0.8684], ["O", 0.122, 0.6414, 0.7058], ["N", 0.7898, 0.5164, 0.8576], ["N", 0.3295, 0.1233, 0.6231], ["Ga", 0.1988, 0.5422, 0.829], ["O", 0.9703, 0.4715, 0.962], ["O", 0.2853, 0.8198, 0.6587], ["Ge", 0.9414, 0.2176, 0.7772], ["Ge", 0.6882, 0.9032, 0.8356], ["Ge", 0.8264, 0.4941, 0.9487], ["O", 0.8447, 0.7725, 0.8664], ["O", 0.8675, 0.6651, 0.9625], ["O", 0.7033, 0.0937, 0.7143]]}, "structure_after_r2scan": {"lattice_angstrom": [[9.567, 5.524, 0.0], [-9.567, 5.524, 0.0], [0.0, 0.0, 48.383]], "sites_fractional": [["Ga", 0.9984, 0.5066, 0.5777], ["Ga", 0.1689, 0.8353, 0.5766], ["Ga", 0.005, 0.0056, 0.5808], ["Ga", 0.1713, 0.332, 0.5802], ["Ga", 0.3322, 0.6675, 0.5792], ["Ga", 0.3351, 0.1618, 0.5834], ["Ga", 0.493, 0.501, 0.5805], ["Ga", 0.6729, 0.8423, 0.5803], ["Ga", 0.5051, 0.0054, 0.5815], ["Ga", 0.6647, 0.3388, 0.5788], ["Ga", 0.8316, 0.668, 0.5787], ["Ga", 0.8369, 0.1746, 0.5799], ["N", 0.1683, 0.6682, 0.5648], ["N", 0.3392, 0.0029, 0.5662], ["N", 0.1724, 0.1675, 0.5668], ["N", 0.3311, 0.5015, 0.566], ["N", 0.5031, 0.8366, 0.5683], ["N", 0.4938, 0.3347, 0.5676], ["N", 0.6633, 0.6704, 0.5673], ["N", 0.8364, 0.0063, 0.5671], ["N", 0.6684, 0.1702, 0.5664], ["N", 0.8309, 0.5034, 0.5647], ["N", 0.9993, 0.8353, 0.5668], ["N", 0.0055, 0.3391, 0.5677], ["Ga", 0.1672, 0.6667, 0.5253], ["Ga", 0.3354, 0.002, 0.5263], ["Ga", 0.1684, 0.1668, 0.5268], ["Ga", 0.3329, 0.4998, 0.5262], ["Ga", 0.5006, 0.8344, 0.5269], ["Ga", 0.4979, 0.3328, 0.527], ["Ga", 0.6655, 0.6669, 0.5265], ["Ga", 0.8339, 0.0009, 0.5265], ["Ga", 0.6665, 0.1667, 0.5264], ["Ga", 0.8326, 0.5002, 0.5254], ["Ga", 0.9996, 0.8338, 0.5262], ["Ga", 0.0012, 0.3339, 0.5266], ["N", 0.0, 0.5, 0.513], ["N", 0.1667, 0.8333, 0.513], ["N", 0.0, 0.0, 0.513], ["N", 0.1667, 0.3333, 0.513], ["N", 0.3333, 0.6667, 0.513], ["N", 0.3333, 0.1667, 0.513], ["N", 0.5, 0.5, 0.513], ["N", 0.6667, 0.8333, 0.513], ["N", 0.5, 0.0, 0.513], ["N", 0.6667, 0.3333, 0.513], ["N", 0.8333, 0.6667, 0.513], ["N", 0.8333, 0.1667, 0.513], ["Ga", 0.0, 0.5, 0.4725], ["Ga", 0.1667, 0.8333, 0.4725], ["Ga", 0.0, 0.0, 0.4725], ["Ga", 0.1667, 0.3333, 0.4725], ["Ga", 0.3333, 0.6667, 0.4725], ["Ga", 0.3333, 0.1667, 0.4725], ["Ga", 0.5, 0.5, 0.4725], ["Ga", 0.6667, 0.8333, 0.4725], ["Ga", 0.5, 0.0, 0.4725], ["Ga", 0.6667, 0.3333, 0.4725], ["Ga", 0.8333, 0.6667, 0.4725], ["Ga", 0.8333, 0.1667, 0.4725], ["N", 0.1667, 0.6667, 0.4593], ["N", 0.3333, 1.0, 0.4593], ["N", 0.1667, 0.1667, 0.4593], ["N", 0.3333, 0.5, 0.4593], ["N", 0.5, 0.8333, 0.4593], ["N", 0.5, 0.3333, 0.4593], ["N", 0.6667, 0.6667, 0.4593], ["N", 0.8333, 1.0, 0.4593], ["N", 0.6667, 0.1667, 0.4593], ["N", 0.8333, 0.5, 0.4593], ["N", 0.0, 0.8333, 0.4593], ["N", 1.0, 0.3333, 0.4593], ["Ga", 0.1667, 0.6667, 0.4189], ["Ga", 0.3333, 1.0, 0.4189], ["Ga", 0.1667, 0.1667, 0.4189], ["Ga", 0.3333, 0.5, 0.4189], ["Ga", 0.5, 0.8333, 0.4189], ["Ga", 0.5, 0.3333, 0.4189], ["Ga", 0.6667, 0.6667, 0.4189], ["Ga", 0.8333, 1.0, 0.4189], ["Ga", 0.6667, 0.1667, 0.4189], ["Ga", 0.8333, 0.5, 0.4189], ["Ga", 0.0, 0.8333, 0.4189], ["Ga", 1.0, 0.3333, 0.4189], ["N", 0.0, 0.5, 0.4056], ["N", 0.1667, 0.8333, 0.4056], ["N", 0.0, 0.0, 0.4056], ["N", 0.1667, 0.3333, 0.4056], ["N", 0.3333, 0.6667, 0.4056], ["N", 0.3333, 0.1667, 0.4056], ["N", 0.5, 0.5, 0.4056], ["N", 0.6667, 0.8333, 0.4056], ["N", 0.5, 0.0, 0.4056], ["N", 0.6667, 0.3333, 0.4056], ["N", 0.8333, 0.6667, 0.4056], ["N", 0.8333, 0.1667, 0.4056], ["Ga", 0.0, 0.5, 0.3652], ["Ga", 0.1667, 0.8333, 0.3652], ["Ga", 0.0, 0.0, 0.3652], ["Ga", 0.1667, 0.3333, 0.3652], ["Ga", 0.3333, 0.6667, 0.3652], ["Ga", 0.3333, 0.1667, 0.3652], ["Ga", 0.5, 0.5, 0.3652], ["Ga", 0.6667, 0.8333, 0.3652], ["Ga", 0.5, 0.0, 0.3652], ["Ga", 0.6667, 0.3333, 0.3652], ["Ga", 0.8333, 0.6667, 0.3652], ["Ga", 0.8333, 0.1667, 0.3652], ["N", 0.1667, 0.6667, 0.352], ["N", 0.3333, 1.0, 0.352], ["N", 0.1667, 0.1667, 0.352], ["N", 0.3333, 0.5, 0.352], ["N", 0.5, 0.8333, 0.352], ["N", 0.5, 0.3333, 0.352], ["N", 0.6667, 0.6667, 0.352], ["N", 0.8333, 1.0, 0.352], ["N", 0.6667, 0.1667, 0.352], ["N", 0.8333, 0.5, 0.352], ["N", 0.0, 0.8333, 0.352], ["N", 1.0, 0.3333, 0.352], ["H", 0.3333, 1.0, 0.3309], ["H", 0.1667, 0.1667, 0.3309], ["H", 0.3333, 0.5, 0.3309], ["H", 0.5, 0.8333, 0.3309], ["H", 0.6667, 0.6667, 0.3309], ["H", 0.6667, 0.1667, 0.3309], ["H", 0.8333, 0.5, 0.3309], ["H", 0.0, 0.8333, 0.3309], ["H", 1.0, 0.3333, 0.3309], ["Ga", 0.9993, 0.4971, 0.0022], ["Ga", 0.1692, 0.8328, 0.9996], ["Ga", 0.9975, 0.996, 0.9988], ["Ga", 0.1661, 0.3325, 0.0022], ["Ga", 0.3342, 0.6616, 0.001], ["Ga", 0.3369, 0.1639, 0.9972], ["Ga", 0.4961, 0.4943, 1.0], ["Ga", 0.6662, 0.8317, 0.9985], ["Ga", 0.4973, 0.9951, 0.0001], ["Ga", 0.6658, 0.3332, 0.9997], ["Ga", 0.8352, 0.6669, 0.002], ["Ga", 0.8324, 0.1621, 0.0013], ["N", 0.1672, 0.6646, 0.0127], ["N", 0.3337, 0.9983, 0.0135], ["N", 0.1678, 0.1637, 0.0113], ["N", 0.3321, 0.4969, 0.0149], ["N", 0.4992, 0.8308, 0.0135], ["N", 0.4987, 0.3289, 0.013], ["N", 0.6657, 0.6632, 0.0123], ["N", 0.8331, 0.9957, 0.0134], ["N", 0.6643, 0.1642, 0.0122], ["N", 0.8339, 0.4993, 0.014], ["N", 0.0022, 0.8324, 0.0136], ["N", 0.9988, 0.3315, 0.0146], ["Ga", 0.1673, 0.6671, 0.0535], ["Ga", 0.3336, 0.0003, 0.0534], ["Ga", 0.1673, 0.1655, 0.0528], ["Ga", 0.3335, 0.4999, 0.0544], ["Ga", 0.5003, 0.8334, 0.0535], ["Ga", 0.4992, 0.3322, 0.0532], ["Ga", 0.666, 0.6664, 0.0532], ["Ga", 0.8333, 0.9988, 0.0534], ["Ga", 0.6658, 0.1663, 0.0532], ["Ga", 0.833, 0.4998, 0.0541], ["Ga", 0.0008, 0.8338, 0.0537], ["Ga", 0.9999, 0.3331, 0.0544], ["N", 0.0, 0.5, 0.0669], ["N", 0.1667, 0.8333, 0.0669], ["N", 0.0, 0.0, 0.0669], ["N", 0.1667, 0.3333, 0.0669], ["N", 0.3333, 0.6667, 0.0669], ["N", 0.3333, 0.1667, 0.0669], ["N", 0.5, 0.5, 0.0669], ["N", 0.6667, 0.8333, 0.0669], ["N", 0.5, 0.0, 0.0669], ["N", 0.6667, 0.3333, 0.0669], ["N", 0.8333, 0.6667, 0.0669], ["N", 0.8333, 0.1667, 0.0669], ["Ga", 0.0, 0.5, 0.1074], ["Ga", 0.1667, 0.8333, 0.1074], ["Ga", 0.0, 0.0, 0.1074], ["Ga", 0.1667, 0.3333, 0.1074], ["Ga", 0.3333, 0.6667, 0.1074], ["Ga", 0.3333, 0.1667, 0.1074], ["Ga", 0.5, 0.5, 0.1074], ["Ga", 0.6667, 0.8333, 0.1074], ["Ga", 0.5, 0.0, 0.1074], ["Ga", 0.6667, 0.3333, 0.1074], ["Ga", 0.8333, 0.6667, 0.1074], ["Ga", 0.8333, 0.1667, 0.1074], ["N", 0.1667, 0.6667, 0.1206], ["N", 0.3333, 1.0, 0.1206], ["N", 0.1667, 0.1667, 0.1206], ["N", 0.3333, 0.5, 0.1206], ["N", 0.5, 0.8333, 0.1206], ["N", 0.5, 0.3333, 0.1206], ["N", 0.6667, 0.6667, 0.1206], ["N", 0.8333, 1.0, 0.1206], ["N", 0.6667, 0.1667, 0.1206], ["N", 0.8333, 0.5, 0.1206], ["N", 0.0, 0.8333, 0.1206], ["N", 1.0, 0.3333, 0.1206], ["Ga", 0.1667, 0.6667, 0.161], ["Ga", 0.3333, 1.0, 0.161], ["Ga", 0.1667, 0.1667, 0.161], ["Ga", 0.3333, 0.5, 0.161], ["Ga", 0.5, 0.8333, 0.161], ["Ga", 0.5, 0.3333, 0.161], ["Ga", 0.6667, 0.6667, 0.161], ["Ga", 0.8333, 1.0, 0.161], ["Ga", 0.6667, 0.1667, 0.161], ["Ga", 0.8333, 0.5, 0.161], ["Ga", 0.0, 0.8333, 0.161], ["Ga", 1.0, 0.3333, 0.161], ["N", 0.0, 0.5, 0.1743], ["N", 0.1667, 0.8333, 0.1743], ["N", 0.0, 0.0, 0.1743], ["N", 0.1667, 0.3333, 0.1743], ["N", 0.3333, 0.6667, 0.1743], ["N", 0.3333, 0.1667, 0.1743], ["N", 0.5, 0.5, 0.1743], ["N", 0.6667, 0.8333, 0.1743], ["N", 0.5, 0.0, 0.1743], ["N", 0.6667, 0.3333, 0.1743], ["N", 0.8333, 0.6667, 0.1743], ["N", 0.8333, 0.1667, 0.1743], ["Ga", 0.0, 0.5, 0.2147], ["Ga", 0.1667, 0.8333, 0.2147], ["Ga", 0.0, 0.0, 0.2147], ["Ga", 0.1667, 0.3333, 0.2147], ["Ga", 0.3333, 0.6667, 0.2147], ["Ga", 0.3333, 0.1667, 0.2147], ["Ga", 0.5, 0.5, 0.2147], ["Ga", 0.6667, 0.8333, 0.2147], ["Ga", 0.5, 0.0, 0.2147], ["Ga", 0.6667, 0.3333, 0.2147], ["Ga", 0.8333, 0.6667, 0.2147], ["Ga", 0.8333, 0.1667, 0.2147], ["N", 0.1667, 0.6667, 0.2279], ["N", 0.3333, 1.0, 0.2279], ["N", 0.1667, 0.1667, 0.2279], ["N", 0.3333, 0.5, 0.2279], ["N", 0.5, 0.8333, 0.2279], ["N", 0.5, 0.3333, 0.2279], ["N", 0.6667, 0.6667, 0.2279], ["N", 0.8333, 1.0, 0.2279], ["N", 0.6667, 0.1667, 0.2279], ["N", 0.8333, 0.5, 0.2279], ["N", 0.0, 0.8333, 0.2279], ["N", 1.0, 0.3333, 0.2279], ["H", 0.3333, 1.0, 0.249], ["H", 0.1667, 0.1667, 0.249], ["H", 0.3333, 0.5, 0.249], ["H", 0.5, 0.8333, 0.249], ["H", 0.6667, 0.6667, 0.249], ["H", 0.6667, 0.1667, 0.249], ["H", 0.8333, 0.5, 0.249], ["H", 0.0, 0.8333, 0.249], ["H", 1.0, 0.3333, 0.249], ["Ge", 0.7301, 0.6546, 0.8399], ["Ga", 0.465, 0.6199, 0.8162], ["N", 0.6684, 0.4694, 0.7689], ["Ge", 0.3372, 0.9741, 0.6331], ["O", 0.603, 0.9701, 0.8152], ["O", 0.8272, 0.1929, 0.6182], ["Ga", 0.148, 0.5084, 0.6907], ["Ga", 0.7904, 0.2804, 0.7007], ["O", 0.1647, 0.0362, 0.8617], ["O", 0.4499, 0.4573, 0.9639], ["O", 0.8684, 0.7119, 0.7134], ["O", 0.3059, 0.6476, 0.617], ["O", 0.9104, 0.1191, 0.6631], ["Ge", 0.8381, 0.6416, 0.7784], ["Ga", 0.1618, 0.4268, 0.8954], ["O", 0.9826, 0.9632, 0.9611], ["Ga", 0.6475, 0.6635, 0.6311], ["Ge", 0.0173, 0.8396, 0.9474], ["O", 0.4627, 0.9558, 0.9613], ["O", 0.8452, 0.5272, 0.9135], ["O", 0.2756, 0.4816, 0.805], ["Ga", 0.9684, 0.2782, 0.8479], ["Ga", 0.2918, 0.4962, 0.6379], ["O", 0.5053, 0.6822, 0.7805], ["N", 0.1706, 0.8403, 0.9598], ["O", 0.8934, 0.6025, 0.6649], ["N", 0.8747, 0.6984, 0.8142], ["O", 0.5136, 0.2474, 0.8635], ["O", 0.8577, 0.1731, 0.9643], ["O", 0.5602, 0.5159, 0.8228], ["O", 0.5947, 0.8548, 0.743], ["N", 0.1215, 0.4373, 0.8597], ["O", 0.2019, 0.8299, 0.6137], ["N", 0.0165, 0.034, 0.6186], ["Ga", 0.4962, 0.8093, 0.9462], ["O", 0.8557, 0.9606, 0.8267], ["Ga", 0.82, 0.503, 0.6327], ["O", 0.1973, 0.2129, 0.6735], ["O", 0.5713, 0.5931, 0.7245], ["O", 0.3563, 0.1414, 0.9598], ["Ga", 0.0486, 0.1895, 0.6953], ["O", 0.1156, 0.1359, 0.7241], ["Ga", 0.8984, 0.6738, 0.89], ["O", 0.9732, 0.648, 0.7598], ["Ge", 0.7227, 0.3349, 0.7586], ["O", 0.652, 0.8317, 0.9616], ["O", 0.8065, 0.7843, 0.7695], ["Ge", 0.3318, 0.4856, 0.9457], ["Ga", 0.9109, 0.9644, 0.7886], ["O", 0.6818, 0.3374, 0.816], ["O", 0.5641, 0.1853, 0.7644], ["O", 0.8871, 0.8769, 0.6681], ["O", 0.7084, 0.8518, 0.6218], ["N", 0.3285, 0.48, 0.9103], ["Ga", 0.4031, 0.7611, 0.7579], ["O", 0.3382, 0.9772, 0.9077], ["O", 0.0586, 0.584, 0.8155], ["Ga", 0.1576, 0.6608, 0.6337], ["Ga", 0.4131, 0.8883, 0.8194], ["Ga", 0.5835, 0.4295, 0.7287], ["O", 0.3701, 0.8794, 0.7815], ["O", 0.9885, 0.5599, 0.6136], ["Ga", 0.3542, 0.131, 0.8437], ["N", 0.3956, 0.8873, 0.7253], ["N", 0.9843, 0.3199, 0.9126], ["Ge", 0.9874, 0.3183, 0.9484], ["Ga", 0.5468, 0.369, 0.8006], ["O", 0.2094, 0.3288, 0.6181], ["Ga", 0.2478, 0.1631, 0.7776], ["Ga", 0.9729, 0.9877, 0.8588], ["Ge", 0.2616, 0.4433, 0.7688], ["O", 0.683, 0.3725, 0.9626], ["O", 0.9794, 0.245, 0.8126], ["Ga", 0.1864, 0.1624, 0.6369], ["O", 0.3409, 0.9545, 0.8471], ["Ge", 0.8726, 0.9727, 0.6403], ["O", 0.6617, 0.9766, 0.8716], ["Ga", 0.5163, 0.6437, 0.6914], ["Ge", 0.3307, 0.9855, 0.9456], ["Ge", 0.8338, 0.7081, 0.6787], ["Ge", 0.5726, 0.933, 0.7127], ["Ga", 0.9378, 0.5963, 0.7232], ["O", 0.3559, 0.3526, 0.7671], ["N", 0.6703, 0.3467, 0.6171], ["O", 0.9398, 0.1268, 0.8712], ["N", 0.1084, 0.4768, 0.6515], ["Ge", 0.6876, 0.3378, 0.852], ["N", 0.99, 0.3247, 0.6969], ["O", 0.8006, 0.2731, 0.8617], ["O", 0.1554, 0.3639, 0.9639], ["N", 0.5172, 0.0229, 0.6221], ["Ge", 0.962, 0.6282, 0.8362], ["O", 0.3472, 0.6454, 0.9627], ["Ga", 0.5286, 0.972, 0.8973], ["O", 0.4393, 0.2903, 0.7102], ["O", 0.4478, 0.8007, 0.9109], ["Ge", 0.2694, 0.1424, 0.7122], ["O", 0.2898, 0.5793, 0.746], ["O", 0.6477, 0.6253, 0.6689], ["O", 0.6588, 0.1293, 0.9131], ["O", 0.7923, 0.6482, 0.6167], ["O", 0.0944, 0.3133, 0.7601], ["O", 0.477, 0.5381, 0.6188], ["O", 0.5794, 0.8303, 0.6863], ["O", 0.6223, 0.7391, 0.8398], ["Ge", 0.6678, 0.1959, 0.6315], ["O", 0.3678, 0.7111, 0.8311], ["Ge", 0.9423, 0.3011, 0.6555], ["Ga", 0.1993, 0.903, 0.8798], ["O", 0.8716, 0.3433, 0.7708], ["Ga", 0.2533, 0.8425, 0.6979], ["N", 0.7613, 0.4088, 0.7226], ["O", 0.2876, 0.0777, 0.7482], ["O", 0.0235, 0.8353, 0.9108], ["O", 0.2429, 0.9996, 0.6924], ["O", 0.3377, 0.5459, 0.678], ["Ga", 0.8197, 0.1819, 0.8952], ["Ga", 0.4152, 0.0201, 0.7536], ["Ga", 0.6369, 0.7229, 0.7533], ["O", 0.8462, 0.0593, 0.7688], ["O", 0.3762, 0.2049, 0.8085], ["O", 0.0929, 0.0357, 0.7943], ["N", 0.7722, 0.2866, 0.6623], ["O", 0.0637, 0.7247, 0.8665], ["O", 0.114, 0.6495, 0.7059], ["N", 0.79, 0.535, 0.8585], ["N", 0.3209, 0.1243, 0.623], ["Ga", 0.1923, 0.5515, 0.8307], ["O", 0.9732, 0.4725, 0.9623], ["O", 0.2771, 0.8273, 0.6599], ["Ge", 0.9371, 0.2334, 0.7784], ["Ge", 0.6876, 0.9264, 0.8396], ["Ge", 0.8338, 0.4998, 0.9481], ["O", 0.851, 0.7913, 0.8673], ["O", 0.8752, 0.6702, 0.9623], ["O", 0.6871, 0.1075, 0.7153]]}, "definitions": "The barrier for holes is the channel's valence edge less the insulator's, and that for electrons is the insulator's conduction edge less the channel's. By our own rule, the glass's valence edge passes over one filled level for every 20 anions, which in oxides usually puts it 0.2 to 0.7 eV under the highest, and with nitrogen can put it further. Its conduction edge passes over up to as many empty levels that are spread over fewer than ten atoms.", "run_times": ["r²SCAN and HSE06 on the channel's crystal (4 atoms): 11 s on 16 vCPUs (Intel Xeon).", "melt, quench and vibrations of the glass with PET-MAD, 6 runs (122 atoms): 2,228 to 2,553 s each on 4 vCPUs (AMD EPYC).", "r²SCAN relaxation of the glass in the DFT code, 6 runs (122 atoms): 348 to 610 s each on 16 vCPUs (Intel Xeon).", "levels of the glass in the DFT code, once with HSE06 and twice with dielectric-dependent PBE0, 6 runs (122 atoms): 679 to 1,600 s each on 16 vCPUs (Intel Xeon).", "melt and quench of the insulator on the channel with PET-MAD, 10 runs (304 atoms): 1,216 to 1,947 s each on 16 vCPUs (AMD EPYC).", "r²SCAN relaxation of the stack in the DFT code, 10 runs (394 atoms): 496 to 2,121 s each on 16 vCPUs (Intel Xeon)."]}